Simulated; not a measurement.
{"formula": "AgAu14Bi", "space_group": "P4/mmm", "property": "orbital make-up of the electronic states", "method": {"name": "r²SCAN, with Löwdin's projections of the states", "program": "our DFT code", "known_error": "In our tests on 61 crystals, our DFT code and VASP agreed within 0.05 eV on a centre and 1 point on a share nine times in ten, but another choice of orbitals often changes a share by 10 to 60% of itself, and typically moves a centre by 0.1 eV, or by 0.3 for an early metal's d and 0.7 for a metal's p."}, "notes": ["Our DFT code projects the states on free atoms' orbitals, made orthogonal by Löwdin's method, and our own script averages over energy, so counts and shares are approximate.", "A shell's centre is the mean energy of the middle 80% of its filled states, over all its element's atoms, and its marks are the means around their 10% and 90% points. Its count includes its share of the bonds, so a formally empty shell has one too.", "Energies are from the Fermi level, and states are counted down to −12 eV, or −17 for Bi 6s and Bi 6p. A shell may have gaps between its marks, so its centre is a mean and needn't be a level. Weight in a distant band can pull a mark far out, and the centre too.", "Densities of states are of both spins, and are converged to about 5%, except beside narrow peaks and in dips. Those at the Fermi level are averaged over about 0.1 eV, so beside a steep edge they take in its tail.", "These states are calculated without spin–orbit coupling, which would split Au 5d and Bi 6p."], "caution": "Some of these results are doubtful; see the notes after them.", "structure": {"cell": {"a": 5.951, "c": 8.244}, "sites": [["Ag", "1a", 0, 0, 0], ["Au", "1b", 0, 0, 0.5], ["Au", "1d", 0.5, 0.5, 0.5], ["Au", "2e", 0, 0.5, 0.5], ["Au", "2f", 0, 0.5, 0], ["Au", "8r", 0.2445, 0.2445, 0.2567], ["Bi", "1c", 0.5, 0.5, 0]], "relaxed_in": "r²SCAN", "starting_structure": "a calculated one from the Alexandria database"}, "values": {"filled_shells": {"Ag 4d": {"electrons_per_atom": 9.9, "centre_eV": -4.47, "lower_mark_eV": -6.1, "upper_mark_eV": -2.9}, "Au 5d": {"electrons_per_atom": 9.8, "centre_eV": -4.26, "lower_mark_eV": -6.2, "upper_mark_eV": -2.4}, "Bi 6s": {"electrons_per_atom": 1.9, "centre_eV": -11.04, "lower_mark_eV": -12.5, "upper_mark_eV": -2.7}, "Bi 6p": {"electrons_per_atom": 3.3, "centre_eV": -4.36, "lower_mark_eV": -7.4, "upper_mark_eV": -0.6}}, "states_at_the_fermi_level_per_eV_per_atom": 0.31, "mean_states_per_eV_per_atom_in_ranges_from_the_fermi_level": {"−1.5 to 0 eV": 0.3, "−0.3 to 0 eV": 0.3, "0 to 0.3 eV": 0.26, "0 to 1.5 eV": 0.27}, "shares_at_the_fermi_level_percent": {"Au 5d": 26, "Bi 6p": 12, "Ag 4d": 1, "Bi 6s": 1, "the rest": 60}, "states_at_the_fermi_level_per_eV_per_atom_of_its_element": {"Ag 4d": 0.056, "Au 5d": 0.092, "Bi 6s": 0.039, "Bi 6p": 0.57}}, "ground_state": {"method": "r²SCAN", "program": "our DFT code", "energy_above_hull_meV_per_atom": 44, "magnetic_order": "none"}, "notes_on_the_results": {"notes": ["Within 1.5 eV of the Fermi level the density of states, per eV and atom and averaged over about 0.1 eV, is highest (0.38) at −0.60 eV. Within 1.5 eV of the Fermi level it is lowest (0.20) at −0.90 eV.", "The rest of the states lies in shells that aren't named, such as most elements' outer s, or in no orbital, as between the atoms. At the Fermi level it is so large that the named shells are a poor description. Most metals' empty p shells aren't projected on, so their neighbours' counts and shares take in part of that weight."]}, "run_times": {"this_property": ["Our DFT code, r²SCAN single point with density of states (16 atoms, 180 k-points, 968-point k-mesh for the density of states): 66 s on 16 vCPUs (Intel Xeon)."]}}